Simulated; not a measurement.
{"formula": "C14H12CoN8", "space_group": "P-1", "property": "relaxed structure and formation energy", "method": {"name": "r²SCAN+rVV10", "program": "dft", "known_error": "On molecular and organic crystals with hydrogen in our tests, none with a Hubbard U, it put 14 formation energies 0.1 eV per atom below their measured enthalpies, and made volumes 5% too small, on average. Its competing phases and elements may have used any of our builds. Put on one zero, their energies agreed within 0.13 meV per atom in nine of ten, but about one magnetic run in fifty ended in another state."}, "notes": ["DFT took every step of the relaxation. No distortion of lower symmetry was looked for, except any that an order of spins or orbitals brings, so the crystal may be unstable against one.", "The hull is built from a list of measured and predicted phases of these elements, in the same method. Most of those were relaxed by a learned potential and then loosely by DFT, which in a few left the potential's cell as it was.", "In our tests the cohesive energies of 22 transition metals missed by 0.4 eV per atom on average, and a compound carries its elements' errors in proportion.", "The formation energy leaves out zero-point energy, which matters with so much hydrogen.", "The cohesive energy is relative to free atoms, and not to free molecules.", "An organic compound can lie far above the hull and still keep, since its bonds change only over high barriers.", "The groups are judged by their atoms' distances, and leave out bonds to metals.", "A label such as C1 counts that element's sites, in the structure's order.", "The formation energy is relative to ferromagnetic fcc Co (lower in r²SCAN+rVV10 than its usual form), graphite, N₂ molecules and H₂ molecules.", "Our list of phases has no other structure of this formula, so none was compared.", "r²SCAN makes azides too stable beside N₂. In our tests without dispersion, 11 metal azides all came out below their measured formation enthalpies (Gray and Waddington, 1956, Proc. R. Soc. Lond. A 235, 106), by 0.5 to 1.1 eV for each N₃ group. So an azide can seem stable though the real one would release energy by giving off N₂.", "Without a U, the gap in r²SCAN+rVV10 of a compound with moments on an open d shell can be several times too narrow.", "r²SCAN+rVV10 can choose the wrong magnetic order, or give one to a crystal that really has none."], "caution": "Some of these results are doubtful; see the notes after them.", "values": {"formation_energy_eV_per_atom": 0.059, "energy_above_hull_meV_per_atom": 241, "cohesive_energy_eV_per_atom": 5.06, "band_gap_eV": 1.4, "gap_is_direct": false, "least_direct_gap_eV": 1.45, "density_g_per_cm3": 1.74, "volume_Å3_per_atom": 9.59, "magnetic_order": "ferromagnetic", "kind_of_order_is_decided_in_this_method": false, "net_moment_μB_per_formula_unit": 3.0, "covalent_groups_of_non_metals_per_formula_unit": {"C14H12N2": 1, "N3": 2}, "dimensions_of_bonding": 0, "is_polar": false, "nearest_neighbours_Å": {"C–H": 1.08, "N–N": 1.15, "C–N": 1.33, "C–C": 1.36, "Co–N": 1.98}, "neighbours": {"Co": "5 N at 1.98 to 2.13 Å", "C1 and C2": "3 H at 1.09 Å and 1 C at 1.49 Å", "C3, C6, C10 and C12": "1 N at 1.33 to 1.36 Å and 2 C at 1.40 to 1.49 Å", "C4, C5, C7, C9, C13 and C14": "1 H at 1.08 to 1.09 Å and 2 C at 1.36 to 1.42 Å (C–C–C 119 to 121°)", "C8 and C11": "3 C at 1.40 to 1.42 Å", "N1": "1 N at 1.20 Å and 1 Co at 1.98 Å (N–N–Co 128°)", "N2 and N4": "2 N at 1.15 to 1.21 Å (176 to 178° apart)", "N3": "1 N at 1.21 Å and 2 Co at 2.08 and 2.09 Å", "N5 and N6": "1 N at 1.15 to 1.16 Å", "N7 and N8": "2 C at 1.33 to 1.36 Å (119° apart) and 1 Co at 2.06 to 2.13 Å", "H1, H2, H3, H4, H5, H6, H7, H8, H9, H10, H11 and H12": "1 C at 1.08 to 1.09 Å"}, "shortest_distances_of_other_pairs_Å": {"Co–Co": 3.29}, "lowest_mixture_of_other_formulas": [{"formula": "C3H6N6", "space_group": "P2_1/c", "share_of_atoms": 0.429, "formation_energy_eV_per_atom": -0.23}, {"formula": "C", "share_of_atoms": 0.314}, {"formula": "NH3", "space_group": "P2_13", "share_of_atoms": 0.229, "formation_energy_eV_per_atom": -0.365, "structure_is_from": "the Materials Project"}, {"formula": "Co", "share_of_atoms": 0.029}], "energy_above_that_mixture_meV_per_atom": 241}, "structure": {"cell": {"a": 9.368, "b": 9.346, "c": 9.542, "alpha": 60.45, "beta": 67.83, "gamma": 75.65}, "sites": [["Co", "2i", 0.1088, 0.3297, 0.075], ["C", "2i", 0.1197, 0.4058, 0.376], ["C", "2i", 0.1493, 0.1728, 0.8078], ["C", "2i", 0.2755, 0.3653, 0.2765], ["C", "2i", 0.2826, 0.8037, 0.1215], ["C", "2i", 0.2898, 0.7573, 0.0041], ["C", "2i", 0.3006, 0.1815, 0.82], ["C", "2i", 0.4073, 0.3664, 0.3124], ["C", "2i", 0.4202, 0.8098, 0.1483], ["C", "2i", 0.4214, 0.8652, 0.2607], ["C", "2i", 0.4281, 0.2868, 0.0663], ["C", "2i", 0.4345, 0.7137, 0.9057], ["C", "2i", 0.4355, 0.2376, 0.944], ["C", "2i", 0.4399, 0.1305, 0.7242], ["C", "2i", 0.4487, 0.6723, 0.778], ["N", "2i", 0.0281, 0.1093, 0.224], ["N", "2i", 0.098, 0.9234, 0.677], ["N", "2i", 0.0933, 0.5344, 0.851], ["N", "2i", 0.177, 0.5528, 0.7121], ["N", "2i", 0.2179, 0.9634, 0.5797], ["N", "2i", 0.2565, 0.5663, 0.5814], ["N", "2i", 0.286, 0.328, 0.1544], ["N", "2i", 0.2994, 0.234, 0.9273], ["H", "2i", 0.0619, 0.5116, 0.2927], ["H", "2i", 0.0653, 0.2698, 0.8287], ["H", "2i", 0.0474, 0.3021, 0.4416], ["H", "2i", 0.1299, 0.4364, 0.4678], ["H", "2i", 0.1022, 0.055, 0.9058], ["H", "2i", 0.1633, 0.1796, 0.6862], ["H", "2i", 0.1733, 0.8424, 0.1932], ["H", "2i", 0.186, 0.7552, 0.9801], ["H", "2i", 0.3139, 0.9053, 0.3333], ["H", "2i", 0.3462, 0.6739, 0.7508], ["H", "2i", 0.3931, 0.3998, 0.411], ["H", "2i", 0.4351, 0.0867, 0.64]], "relaxed_in": "r²SCAN+rVV10", "before_relaxation": {"source": "a measured one from the Crystallography Open Database", "space_group": "P-1", "cell": {"a": 9.48, "b": 9.66, "c": 9.725, "alpha": 60.95, "beta": 66.93, "gamma": 73.92}, "sites": [["Co", "2i", 0.1087, 0.3297, 0.0715], ["C", "2i", 0.1233, 0.4018, 0.37], ["C", "2i", 0.1569, 0.1714, 0.8112], ["C", "2i", 0.2776, 0.3628, 0.2693], ["C", "2i", 0.2816, 0.8057, 0.1264], ["C", "2i", 0.291, 0.7588, 0.013], ["C", "2i", 0.3065, 0.1767, 0.8221], ["C", "2i", 0.4108, 0.3631, 0.3002], ["C", "2i", 0.4185, 0.8108, 0.1515], ["C", "2i", 0.4177, 0.8659, 0.2611], ["C", "2i", 0.4296, 0.2847, 0.06], ["C", "2i", 0.4347, 0.7151, 0.9153], ["C", "2i", 0.4386, 0.2351, 0.9403], ["C", "2i", 0.4469, 0.129, 0.7261], ["C", "2i", 0.4496, 0.6744, 0.7897], ["N", "2i", 0.022, 0.1226, 0.2078], ["N", "2i", 0.0892, 0.9176, 0.6817], ["N", "2i", 0.0943, 0.5273, 0.8555], ["N", "2i", 0.1836, 0.5478, 0.7175], ["N", "2i", 0.199, 0.9648, 0.5769], ["N", "2i", 0.2653, 0.5612, 0.5908], ["N", "2i", 0.2877, 0.3265, 0.1491], ["N", "2i", 0.3034, 0.2298, 0.9277], ["H", "2i", 0.0463, 0.3963, 0.3322], ["H", "2i", 0.0745, 0.2086, 0.886], ["H", "2i", 0.1077, 0.3269, 0.4837], ["H", "2i", 0.1152, 0.5074, 0.3598], ["H", "2i", 0.1461, 0.0638, 0.8401], ["H", "2i", 0.1531, 0.2383, 0.7004], ["H", "2i", 0.1857, 0.8348, 0.1886], ["H", "2i", 0.2008, 0.7552, 0.9988], ["H", "2i", 0.3249, 0.8987, 0.3245], ["H", "2i", 0.3621, 0.6734, 0.7691], ["H", "2i", 0.4014, 0.3895, 0.3837], ["H", "2i", 0.4472, 0.0933, 0.6527]]}}, "measured": ["The calculation began from the structure of COD 4114364 (Journal of the American Chemical Society, 2003, doi:10.1021/ja0380751)."], "notes_on_the_results": {"notes": ["Its volume ends 6% smaller than in the measured structure from which it began. The calculation leaves out thermal and zero-point expansion.", "Through its 5 N, Co shares an edge with 1 Co. That count leaves out C.", "The strongest bonds, judged by their lengths, form separate Co₂C₂₈N₁₆H₂₄ groups, and the shortest contact between those is H–H at 2.12 Å. Between atoms other than H it is C–N at 3.11 Å.", "Started from a learned potential's guess instead, DFT ends with 70 of the 70 atoms over 0.15 Å from the places that are given, by up to 3.42 Å for H, in a cell that is strained by up to 42%. That is 328 meV higher for all 70 atoms together, though on another k-mesh.", "The magnetic order is undecided, since the lowest states are too close to rank with confidence.", "The band gap is indirect, from a point near k = (−0.12, 0.06, 0.26) to the zone-boundary point k = (0.5, 0.5, 0.5). Both edges of the gap belong to the minority spin. The least direct gap within one spin lies at a point near k = (0.43, 0.26, 0.07). Here k is in the reciprocal axes of the conventional cell."]}, "run_times": {"relaxation_and_ground_state": ["The learned potential PET-OMat, first guess at the structure, which DFT may not use (70 atoms): 2.5 min on 4 vCPUs (AMD EPYC).", "r²SCAN+rVV10 single point, 72 runs: from 7 s (70 atoms, 12 k-points, light settings) to 64 s (140 atoms, 24 k-points, spin-polarised, light settings) on 16 vCPUs, summing to 27 min.", "r²SCAN+rVV10 relaxation, 14 runs (spin-polarised): from 40 s (140 atoms, 18 k-points, 2 steps) to 8.2 min (140 atoms, 16 k-points, 23 steps) on 16 vCPUs, summing to 37 min.", "r²SCAN+rVV10 single point with band energies, 3 runs (70 atoms, 4×4×4 k-mesh, spin-polarised): from 60 s (bands at 45 k-points) to 71 s (bands at 96 k-points) on 16 vCPUs (AMD EPYC), summing to 3.3 min.", "Together these used 18 vCPU-hours."]}}